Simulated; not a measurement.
{"formula": "Cs3CeF6", "space_group": "Fm-3m", "property": "effective masses", "method": {"name": "r²SCAN+U without spin–orbit coupling or phonons, as the bare bands' conductivity masses, averaged over each edge's carriers at 300 K", "program": "The DFT code and BoltzTraP2 26.3.1"}, "notes": ["The distance to the next band is the least at one k-point, among the states within 0.1 eV of the edge.", "A density-of-states mass is that of one band with both spins which would hold as many carriers.", "The moments are held in their order, which a real crystal may have lost at 300 K. Another order, even of nearly the same energy, can halve or double a heavy mass.", "Values are capped at 50 mₑ. A heavier mass is only rough, and the interpolation's noise can make it far too light.", "These masses can depend strongly on the U, and with the same U two codes differed by a quarter in one of our tests. Real carriers in such a crystal may hop as small polarons, which are left out.", "The remaining notes are on the crystal's structure and ground state.", "A real form can lie above another if it is made at high pressure or temperature. DFT can also misrank two forms, as r²SCAN puts rutile above anatase, and hcp Co above bcc.", "In our tests on UO₂, CeO₂ and CeF₃, the gap in r²SCAN+U was about 1 to 3 eV too narrow (against the measured gaps in Chen and Kaltsoyannis, J. Phys. Chem. C 126, 11426, 2022; Lukens et al., Chemical Science, 2023; and Itoh et al., Journal of Luminescence, 2009).", "r²SCAN+U can choose the wrong magnetic order, or give one to a crystal that really has none."], "caution": "Some of these results are doubtful; see the notes after them.", "structure": {"cell": {"a": 10.177}, "sites": [["Cs", "4a", 0, 0, 0], ["Cs", "8c", 0.25, 0.25, 0.25], ["Ce", "4b", 0.5, 0.5, 0.5], ["F", "24e", 0.2755, 0, 0]], "relaxed_in": "r²SCAN+U (U = 1 eV on Ce)", "starting_structure": "a calculated one from the Materials Project"}, "values": {"electron_mass_mₑ": 0.51, "electron_density_of_states_mass_mₑ": 0.42, "effective_density_of_conduction_states_at_300_K_per_cm3": 6.9e+18, "conduction_bottom_at": "Γ", "distance_to_the_next_conduction_band_of_its_spin_eV": 0.72, "distance_to_the_conduction_bottom_of_the_other_spin_eV": 0.02, "hole_mass_mₑ": "over 50", "hole_density_of_states_mass_mₑ": 28, "effective_density_of_valence_states_at_300_K_per_cm3": 3.6e+21, "valence_top_at": "X", "distance_to_the_next_valence_band_of_its_spin_eV": "over 3", "distance_to_the_valence_top_of_the_other_spin_eV": "over 3"}, "ground_state": {"method": "r²SCAN+U", "program": "dft", "energy_above_hull_meV_per_atom": 65, "magnetic_order": "ferromagnetic", "kind_of_order_is_decided_in_this_method": false}, "notes_on_the_results": {"notes": ["The valence band comes within 0.02 eV of its top at Γ too.", "Holes, whose edge lies at X: 29000 mₑ in all directions. Their band comes within 0.02 eV of that edge at Γ, where the gap counts as direct. Their density-of-states mass, that of one band with both spins which would hold as many carriers as all their valleys do, is 27.6 mₑ. At the edge's own wavevector, the next band of its spin lies 4.63 eV lower. Among the states within 0.1 eV of the edge, that vertical distance falls to about 4.60 eV. The other spin's edge lies about 4.55 eV lower.", "The gap of these bands, 1.59 eV, is well under HSE06's, 3.00, so their edges may be other states than the real ones, or have other shapes.", "The conduction band may be cerium's 4f, which r²SCAN misplaces.", "The remaining notes are on the crystal's structure and ground state.", "Another structure of this formula, one built by analogy with a form of Cs₃LaBr₆, in space group P2_1/c, lies 55 meV per atom below the crystal.", "The magnetic order is undecided, since the lowest states are too close to rank with confidence. The spins lie 7.2 Å or more apart and hardly couple, so they would be paramagnetic at all but the lowest temperatures."], "on_the_method": {"known_error": "We have no test on magnets or on bands as narrow as its holes', whose masses depend strongly on the functional and the U, and whose real carriers often hop as small polarons."}}, "run_times": {"this_property": ["r²SCAN+U single point with band energies, 3 runs (10 atoms, 6×6×6 k-mesh, spin-polarised): from 23 s (bands at 1 k-point) to 29 s (bands at 24 k-points) on 4 vCPUs (AMD EPYC), summing to 77 s.", "r²SCAN+U single point with band energies, 3 runs (10 atoms, 6×6×6 k-mesh, spin-polarised): from 16 s (bands at 50 k-points) to 33 s (bands at 320 k-points) on 16 vCPUs (AMD EPYC), summing to 81 s.", "BoltzTraP2, band interpolation and Boltzmann transport (10 atoms, 3 bands, 50 irreducible k-points): 3 s on 4 vCPUs (AMD EPYC).", "Together these used 27 vCPU-minutes."]}}